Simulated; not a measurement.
{"formula": "Au6SnSb2", "space_group": "Fdd2", "property": "plasma frequency and Fermi velocity", "method": {"name": "r²SCAN", "program": "The DFT code and BoltzTraP2 26.3.1", "known_error": "In our tests on 28 metals, its plasma frequencies missed the measured ones by 13% in the median and were mostly too high, most of all in the magnets Fe and FeSn, at 1.7 and 2.6 times the measured."}, "notes": ["BoltzTraP2 interpolated the bands from 662 irreducible k-points. The sums over the Fermi surface are at 300 K, without spin–orbit coupling. The plasma frequency is Drude's, unscreened. All electrons are taken to have one mean free path λ, which isn't calculated. Correlations that make electrons heavier are left out."], "structure": {"cell": {"a": 12.511, "b": 17.987, "c": 7.014}, "sites": [["Au", "16b", 0.0312, 0.0933, 0], ["Au", "16b", 0.0688, 0.1616, 0.3569], ["Au", "16b", 0.1009, 0.0385, 0.6384], ["Sn", "8a", 0, 0, 0.3044], ["Sb", "16b", 0.0058, 0.3066, 0.2189]], "relaxed_in": "r²SCAN", "starting_structure": "a calculated one from the Alexandria database"}, "values": {"plasma_frequency_eV": 3.41, "rms_fermi_velocity_1e5_m_per_s": 5.46, "resistivity_times_mean_free_path_1e-16_ohm_m2": 25.0, "lowest_plasma_frequency_eV": 3.15, "highest_plasma_frequency_eV": 3.74, "resistivity_times_mean_free_path_along_best_axis_1e-16_ohm_m2": 20.5, "resistivity_times_mean_free_path_along_worst_axis_1e-16_ohm_m2": 28.7}, "ground_state": {"method": "r²SCAN", "program": "dft", "energy_above_hull_meV_per_atom": 69, "magnetic_order": "none"}, "notes_on_the_results": {"notes": ["The plasma frequency is 3.74 eV along a, 3.30 along b and 3.15 along c, with a root mean square of 3.41. On their own k-mesh, these sums have 0.33 states per eV and atom at the Fermi level.", "The resistivity times λ is 20.5 × 10⁻¹⁶ Ω m² along a, 27.4 along b and 28.7 along c, with a harmonic mean of 25.0."]}, "run_times": {"this_property": ["r²SCAN single point with band energies, 7 runs (18 atoms, 144 k-points): from 35 s (bands at 110 k-points) to 5.6 min (bands at 662 k-points) on 16 vCPUs, summing to 23 min.", "BoltzTraP2, band interpolation and Boltzmann transport, 4 runs (18 atoms, 7 bands): from 5 s (51 irreducible k-points) to 6 s (662 irreducible k-points) on 4 vCPUs, summing to 21 s.", "Together these used 6.1 vCPU-hours."]}}